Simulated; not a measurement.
{"formula": "Nb5W", "space_group": "Cmmm", "property": "orbital make-up of the electronic states", "method": {"name": "r²SCAN, with Löwdin's projections of the states", "program": "our DFT code", "known_error": "In our tests on 61 crystals, our DFT code and VASP agreed within 0.05 eV on a centre and 1 point on a share nine times in ten, but another choice of orbitals often changes a share by 10 to 60% of itself, and typically moves a centre by 0.1 eV, or by 0.3 for an early metal's d and 0.7 for a metal's p."}, "notes": ["Our DFT code projects the states on free atoms' orbitals, made orthogonal by Löwdin's method, and our own script averages over energy, so counts and shares are approximate.", "A shell's centre is the mean energy of the middle 80% of its filled states, over all its element's atoms, and its marks are the means around their 10% and 90% points. Its count includes its share of the bonds, so a formally empty shell has one too.", "Energies are from the Fermi level, and states are counted down to −17 eV. A shell may have gaps between its marks, so its centre is a mean and needn't be a level. Weight in a distant band can pull a mark far out, and the centre too.", "Densities of states are of both spins, and are converged to about 5%, except beside narrow peaks and in dips. Those at the Fermi level are averaged over about 0.1 eV, so beside a steep edge they take in its tail.", "The rest of the states lies in shells that aren't named, such as most elements' outer s, or in no orbital, as between the atoms. Most metals' empty p shells aren't projected on, so their neighbours' counts and shares take in part of that weight.", "These states are calculated without spin–orbit coupling, which would split W 5d."], "values": {"filled_shells": {"Nb 4d": {"electrons_per_atom": 4.2, "centre_eV": -1.74, "lower_mark_eV": -3.5, "upper_mark_eV": -0.3}, "W 5d": {"electrons_per_atom": 4.9, "centre_eV": -1.92, "lower_mark_eV": -3.5, "upper_mark_eV": -0.4}}, "states_at_the_fermi_level_per_eV_per_atom": 1.16, "mean_states_per_eV_per_atom_in_ranges_from_the_fermi_level": {"−1.5 to 0 eV": 1.38, "−0.3 to 0 eV": 1.48, "0 to 0.3 eV": 0.97, "0 to 1.5 eV": 0.57}, "shares_at_the_fermi_level_percent": {"Nb 4d": 76, "W 5d": 11, "the rest": 13}, "states_at_the_fermi_level_per_eV_per_atom_of_its_element": {"Nb 4d": 1.05, "W 5d": 0.78}}, "structure": {"cell": {"a": 4.621, "b": 13.951, "c": 3.269}, "sites": [["Nb", "2a", 0, 0, 0], ["Nb", "4i", 0, 0.3374, 0], ["Nb", "4j", 0, 0.1664, 0.5], ["W", "2c", 0.5, 0, 0.5]], "relaxed_in": "r²SCAN", "starting_structure": "a calculated one from the Alexandria database"}, "ground_state": {"method": "r²SCAN", "program": "our DFT code", "energy_above_hull_meV_per_atom": 13, "magnetic_order": "none"}, "notes_on_the_results": {"notes": ["Within 1.5 eV of the Fermi level the density of states, per eV and atom and averaged over about 0.1 eV, is highest (1.70) at −0.35 eV. It stays above half of that from −2.03 to +0.23 eV, which reaches beyond those 1.5 eV. Within 1.5 eV of the Fermi level it is lowest (0.40) at +1.00 eV."]}, "run_times": {"this_property": ["Our DFT code, r²SCAN single point with density of states (6 atoms, 704 k-points, 4,500-point k-mesh for the density of states): 20 s on 16 vCPUs (AMD EPYC)."]}}